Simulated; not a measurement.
{"formula": "Pd4Pt2Bi", "space_group": "C2/m", "property": "electric field gradients and quadrupole couplings", "method": {"name": "r²SCAN", "program": "our DFT code", "known_error": "These runs use's own PAW data, which differ from the ground state's."}, "notes": ["Spin–orbit coupling is left out, which can move the gradients at and beside Pt and Bi. In our tests it moved some heavy elements' by next to nothing, and Bi's in Bi₂Se₃ by over half.", "We haven't compared a gradient at Pt with measurement, so the known error doesn't cover it."], "caution": "Some of these results are doubtful; see the notes after them.", "structure": {"cell": {"a": 8.752, "b": 4.06, "c": 6.465, "beta": 98.18}, "sites": [["Pd", "4i", 0.286, 0, 0.8512], ["Pd", "4i", 0.428, 0, 0.2954], ["Pt", "4i", 0.1442, 0, 0.4366], ["Bi", "2a", 0, 0, 0]], "relaxed_in": "r²SCAN", "starting_structure": "a calculated one from the Alexandria database"}, "values": {"sites": {"Pd1": {"Vzz_1e21_V_per_m2": 4.09, "asymmetry": 0.82, "isotope": "105Pd", "quadrupole_coupling_size_MHz": 65.3, "highest_NQR_line_MHz": 17.8}, "Pd2": {"Vzz_1e21_V_per_m2": -2.98, "asymmetry": 0.43, "isotope": "105Pd", "quadrupole_coupling_size_MHz": 47.6, "highest_NQR_line_MHz": 13.8}, "Pt": {"Vzz_1e21_V_per_m2": 4.16, "asymmetry": 0.24}, "Bi": {"Vzz_1e21_V_per_m2": -10.9, "asymmetry": 0.9, "Vzz_axis": "towards a neighbouring Pd", "isotope": "209Bi", "quadrupole_coupling_size_MHz": 111, "highest_NQR_line_MHz": 17.3}}}, "ground_state": {"method": "r²SCAN", "program": "our DFT code", "energy_above_hull_meV_per_atom": 16, "magnetic_order": "none"}, "notes_on_the_results": {"notes": ["The gradients are for atoms at rest. Vzz is the tensor's principal value of largest size. A coupling is the size of eQVzz/h, for the isotope's tabulated quadrupole moment Q (Stone, IAEA, INDC(NDS)-0833, 2021, and for Bi arXiv:2503.19488). A site's number counts its element's sites in the structure's order.", "By Löwdin's projections in our DFT code, Bi's p orbital along the axis of Vzz holds 1.04 electrons, and the two across it 1.01 each on average. These counts move charge from anions to cations, so they compare only between sites with like neighbours, and to about 0.03 electron. In our tests an imbalance of under 0.2 electron followed the gradient poorly.", "The gradient at Pd1, Pd2 and Pt is what is left of large parts that cancel. In our repeats of gradients over 0.3 × 10²¹ V/m² that passed our other checks, our DFT code's and VASP's sizes differed by over a quarter at 3 of 36 sites of Pd.", "At Pd1, Pd2 and Pt, a coarser mesh of k-points may change the gradient by up to a quarter, or by 0.04 × 10²¹ V/m² where it is small.", "Where the asymmetry is near 1, Vzz's sign and axis say little."]}, "run_times": {"this_property": ["Our DFT code, r²SCAN single point with electric field gradients (7 atoms, 3,520 k-points): 1.8 min on 16 vCPUs (Intel Xeon).", "Our DFT code, r²SCAN single point with electric field gradients on a coarser k-mesh as a check (7 atoms, 1,620 k-points): 2.2 min on 4 vCPUs (Intel Xeon).", "Our DFT code, r²SCAN single point (7 atoms, 784 k-points): 86 s on 4 vCPUs (Intel Xeon).", "Together these used 42 vCPU-minutes."]}}